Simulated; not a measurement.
{"formula": "Ag2AsPS4", "space_group": "P1", "property": "band gap", "method": {"name": "HSE06, without phonons or spin–orbit coupling, but for the values that name the coupling", "program": "dft", "known_error": "In our tests on 80 compounds of Cu or Ag, HSE06 missed the measured gap by 0.35 eV on average, and was usually too narrow."}, "notes": ["HSE06's band edges were sought on its k-mesh, at points where the ground state's bands lie at or near their edges, and where its own levels pointed to a narrower gap. So a place that symmetry doesn't fix is usually taken from those bands, and is only rough.", "Coordinates of k are in the reciprocal axes of the conventional cell."], "caution": "The crystal's structure or ground state is in some doubt; see the notes after the results.", "values": {"band_gap_eV": 2.75, "gap_type": "indirect", "valence_top_at": "zone-boundary point k = (0, 0.5, −0.5)", "conduction_bottom_at": "near k = (0, 0.06, −0.25)", "least_direct_gap_eV": 2.91, "least_direct_gap_at": "near k = (0.02, −0.11, 0.31)", "band_gap_with_spin_orbit_eV": 2.72}, "structure": {"cell": {"a": 5.566, "b": 5.547, "c": 5.979, "alpha": 91.21, "beta": 91.52, "gamma": 98.86}, "sites": [["Ag", "1a", 0, 0, 0], ["Ag", "1a", -0.0193, 1.0063, 0.497], ["As", "1a", 0.3631, 0.6145, 0.8093], ["P", "1a", 0.5843, 0.3532, 0.311], ["S", "1a", 0.2529, 0.4004, 0.1273], ["S", "1a", 0.3931, 0.2526, 0.6141], ["S", "1a", 0.6231, 0.9923, 0.2357], ["S", "1a", 0.975, 0.6401, 0.7444]], "relaxed_in": "r²SCAN+rVV10", "starting_structure": "a calculated one from the Alexandria database"}, "ground_state": {"method": "r²SCAN+rVV10", "program": "dft", "energy_above_hull_meV_per_atom": 108, "band_gap_eV": 2.07, "magnetic_order": "none"}, "notes_on_the_results": {"notes": ["The gap with spin–orbit coupling is HSE06's, less the 0.03 eV that the coupling takes from the gap in r²SCAN on this structure.", "The remaining notes are on the crystal's structure and ground state.", "The crystal's relaxation moved far from the starting structure."]}, "run_times": {"this_property": ["HSE06 single point with band energies (8 atoms, 48 k-points, bands at 10 k-points): 19 s on 16 vCPUs (AMD EPYC).", "r²SCAN single point, 2 runs (8 atoms): 8 s (48 k-points) and 24 s (200 k-points) on 4 vCPUs (AMD EPYC).", "r²SCAN single point with band energies (8 atoms, 48 k-points, bands at 149 k-points): 11 s on 16 vCPUs (AMD EPYC).", "r²SCAN single point with band energies, 4 runs (8 atoms, 48 k-points): from 9 s (bands at 15 k-points) to 19 s (bands at 82 k-points) on 4 vCPUs (AMD EPYC), summing to 58 s.", "r²SCAN+SOC single point with band energies (8 atoms, 48 k-points, with a search for the band edges over many further k-points): 26 s on 16 vCPUs (AMD EPYC).", "Together these used 21 vCPU-minutes.", "Of these, the runs added for a study of the band edges with spin–orbit coupling (methods run: r²SCAN, r²SCAN+SOC) used 16 vCPU-minutes.", "A calculation may also rest on runs that weren't added for it."]}}